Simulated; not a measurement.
{"conductor": "Al3Hf (D022)", "space_group": "I4/mmm (139)", "shape": "a free-standing (001) film with both faces ending in Al", "atoms_in_the_bare_cut's_repeat": "Al14Hf4", "nominal_thickness_nm_at_r²SCAN's_lattice": 1.99, "series": ["The (001) films of Al3Hf (D022) with both faces ending in Al", "Conductors' bare films of about 1.8 nm in thickness"], "about": "The ballistic conductance counts the channels that are open along the current, with the atoms at rest. It's the most that this perfect periodic structure could pass, with ideal contacts, and isn't a resistivity: a real line conducts far less once it's longer than a mean free path, and roughness can scatter its surface's states most.", "method": "Plane-wave PAW DFT in VASP, in r²SCAN, PBEsol, RPBE and PBEsol+SOC, at 450 eV, with the datasets Al and Hf_pv, about 15 Å of vacuum and no dipole correction. The structure is r²SCAN's, and in PBEsol and RPBE it's scaled evenly to that method's own bulk volume, without being relaxed again. PBEsol+SOC adds spin–orbit coupling to PBEsol's converged potential, without further self-consistency. The self-consistent run, which gives the work function, has a Gaussian smearing of 0.06 eV, and k-points that span 60 Å or more. In its fixed potential we took the bands and their slopes at 622 k-points in r²SCAN, on a mesh that is 3 times as fine near the Fermi level. Our own script then continued each level linearly across its cell of that mesh, found the chemical potential at 300 K, and averaged the number of open channels over the electrons' energies. The bulk's values are calculated likewise, along the same direction. The nominal thickness is that of a layer that holds the conductor's atoms at the bulk's mean volume for an atom. The excess energy is at 0 K, over as much of the bulk crystal as its atoms make, with the rest as Al metal. That is a lower bound, as the conductor may form a richer compound before it can stand beside that element. 1 fΩ m² is 10⁻¹⁵ Ω m², and one quantum is 77.5 µS.", "structure_found_by": "It's a flat cut through the crystal. It keeps r²SCAN's bulk lattice along its plane, in the shortest repeat. PBEsol relaxed all its atoms, both as cut and from a shaken start with no symmetry. The shaken one ended no lower, to within 7 meV, so r²SCAN then relaxed the other. Longer repeats and other packings weren't searched, so it needn't be the lowest form, and a real film might reconstruct or break up. r²SCAN's relaxation has 0.1 eV of smearing, and k-points that span 40 Å or more. With those it also tried a start with parallel moments and one with mixed signs. No moment of 0.1 μB stayed that lowers the cell by 3 meV, so the final runs start with no spin.", "tests": "Our sums gave free electrons' exact conductance within 1% in one, two and three dimensions, but they can miscount at a node or a small gap, usually upwards, unless the mesh there is very fine. Several metals' bulk conductances are within about 1% of those that a second code, our DFT code, gave by another method, and CoSi's and CuAl2's within 3%. A finer mesh moved most tested bulks' by at most about 1%. In seven films, of Cu, Ru, Mo, NiAl, MoP, CoSi and NbAs, a cutoff of 600 eV, 5 Å more vacuum, denser k-points or a finer mesh for the bands moved r²SCAN's conductance by at most 1.1%, its excess energy by 0.4% and its work function by 0.03 eV (0.7%). ", "lab_check": "The conductance hasn't been checked against measurements. The work functions missed our check, on 24 clean faces of ten elements, in films of 1.5 nm or more, against Derry, Kern and Worth's recommended values (as arXiv:1902.07811 quotes them). On average r²SCAN's were 0.28 eV (5.9%) off, PBEsol's 0.20 eV (4.2%) and RPBE's 0.41 eV (8.7%), mostly too low, where our mark was 5%. Their changes between faces were 38 to 43% off, against a mark of 35%, though about 89% had the right sign.", "results": {"r²SCAN": {"ballistic_conductance_along": {"[010]": {"in_quanta_of_2e2_over_h_per_nm_of_width": 10.9, "per_area_of_the_cross_section_per_fOhm_m2": 0.424, "the_bulk's_per_fOhm_m2": 0.521, "over_the_bulk's": 0.814, "quanta_with_the_chemical_potential_shifted_by_eV": {"-0.2": 9.99, "-0.1": 9.88, "+0.1": 10.5, "+0.2": 10.8}, "conductivity_over_the_bulk's_if_all_states_had_one_lifetime": 0.616}, "[110]": {"in_quanta_of_2e2_over_h_per_nm_of_width": 10.4, "per_area_of_the_cross_section_per_fOhm_m2": 0.404, "the_bulk's_per_fOhm_m2": 0.465, "over_the_bulk's": 0.869, "quanta_with_the_chemical_potential_shifted_by_eV": {"-0.2": 9.36, "-0.1": 9.39, "+0.1": 9.64, "+0.2": 9.83}, "conductivity_over_the_bulk's_if_all_states_had_one_lifetime": 0.616}}, "density_of_states_at_the_chemical_potential_per_eV_and_atom_of_the_conductor": 0.375, "the_bulk's_density_of_states": 0.289, "work_function_eV": 4.28, "excess_energy_eV_per_atom": 0.145, "excess_energy_per_nominal_surface_J_m2": 1.36}, "PBEsol": {"lengths_scaled_by": 0.999, "ballistic_conductance_along": {"[010]": {"in_quanta_of_2e2_over_h_per_nm_of_width": 10.8, "per_area_of_the_cross_section_per_fOhm_m2": 0.422, "the_bulk's_per_fOhm_m2": 0.521, "over_the_bulk's": 0.81, "quanta_with_the_chemical_potential_shifted_by_eV": {"-0.2": 10.2, "-0.1": 9.96, "+0.1": 10.4, "+0.2": 10.7}, "conductivity_over_the_bulk's_if_all_states_had_one_lifetime": 0.617}, "[110]": {"in_quanta_of_2e2_over_h_per_nm_of_width": 10.2, "per_area_of_the_cross_section_per_fOhm_m2": 0.398, "the_bulk's_per_fOhm_m2": 0.462, "over_the_bulk's": 0.861, "quanta_with_the_chemical_potential_shifted_by_eV": {"-0.2": 9.52, "-0.1": 9.45, "+0.1": 9.52, "+0.2": 9.7}, "conductivity_over_the_bulk's_if_all_states_had_one_lifetime": 0.617}}, "density_of_states_at_the_chemical_potential_per_eV_and_atom_of_the_conductor": 0.39, "the_bulk's_density_of_states": 0.31, "work_function_eV": 4.31, "excess_energy_eV_per_atom": 0.145, "excess_energy_per_nominal_surface_J_m2": 1.37}, "RPBE": {"lengths_scaled_by": 1.0134, "ballistic_conductance_along": {"[010]": {"in_quanta_of_2e2_over_h_per_nm_of_width": 11.7, "per_area_of_the_cross_section_per_fOhm_m2": 0.449, "the_bulk's_per_fOhm_m2": 0.51, "over_the_bulk's": 0.881, "quanta_with_the_chemical_potential_shifted_by_eV": {"-0.2": 10.3, "-0.1": 10.6, "+0.1": 10.7, "+0.2": 11.2}, "conductivity_over_the_bulk's_if_all_states_had_one_lifetime": 0.668}, "[110]": {"in_quanta_of_2e2_over_h_per_nm_of_width": 10.9, "per_area_of_the_cross_section_per_fOhm_m2": 0.418, "the_bulk's_per_fOhm_m2": 0.454, "over_the_bulk's": 0.92, "quanta_with_the_chemical_potential_shifted_by_eV": {"-0.2": 9.6, "-0.1": 9.99, "+0.1": 9.79, "+0.2": 10.3}, "conductivity_over_the_bulk's_if_all_states_had_one_lifetime": 0.668}}, "density_of_states_at_the_chemical_potential_per_eV_and_atom_of_the_conductor": 0.42, "the_bulk's_density_of_states": 0.316, "work_function_eV": 4.2, "excess_energy_eV_per_atom": 0.127, "excess_energy_per_nominal_surface_J_m2": 1.16}, "PBEsol+SOC": {"lengths_scaled_by": 0.999, "ballistic_conductance_along": {"[010]": {"in_quanta_of_2e2_over_h_per_nm_of_width": 10.3, "per_area_of_the_cross_section_per_fOhm_m2": 0.402, "the_bulk's_per_fOhm_m2": 0.514, "over_the_bulk's": 0.783, "quanta_with_the_chemical_potential_shifted_by_eV": {"-0.2": 10.0, "-0.1": 9.69, "+0.1": 10.0, "+0.2": 10.2}, "conductivity_over_the_bulk's_if_all_states_had_one_lifetime": 0.59}, "[110]": {"in_quanta_of_2e2_over_h_per_nm_of_width": 9.79, "per_area_of_the_cross_section_per_fOhm_m2": 0.381, "the_bulk's_per_fOhm_m2": 0.456, "over_the_bulk's": 0.836, "quanta_with_the_chemical_potential_shifted_by_eV": {"-0.2": 9.31, "-0.1": 9.2, "+0.1": 9.2, "+0.2": 9.24}, "conductivity_over_the_bulk's_if_all_states_had_one_lifetime": 0.59}}, "density_of_states_at_the_chemical_potential_per_eV_and_atom_of_the_conductor": 0.383, "the_bulk's_density_of_states": 0.309}}, "agreement_on_the_conductance_per_area": {"[010]": {"range_across_methods_as_percent_of_their_mean": 11, "it_is": "below the bulk's in every method"}, "[110]": {"range_across_methods_as_percent_of_their_mean": 9, "it_is": "below the bulk's in every method"}}, "inside_the_film": {"about": "In r²SCAN. The shares of the conductance along [010] weigh each state by its projections on the atoms' spheres, which favour d orbitals.", "layers": 9, "spacings_of_the_top_layers_in_the_bulk_and_here_A": [[2.212, 2.13], [2.212, 2.163], [2.212, 2.227]], "percent_of_the_conductance_by_layer_from_the_top": [["Al2", 7.2], ["AlHf", 19.1], ["Al2", 3.3], ["AlHf", 18.6], ["Al2", 3.6], ["AlHf", 18.6], ["Al2", 3.3], ["AlHf", 19.1], ["Al2", 7.2]]}, "structure_in_r²SCAN": {"repeat_A": [[3.919, 0.0, 0.0], [0.0, 3.919, 0.0]], "currents'_directions": {"[010]": [1.0, 0.0, 0.0], "[110]": [0.707, -0.707, 0.0]}, "atoms_A": [["Al", 1.959, 0.0, 7.64], ["Al", 0.0, -1.959, 7.64], ["Al", 0.0, 0.0, 9.832], ["Hf", 1.959, -1.959, 9.708], ["Al", 0.0, -1.959, 11.933], ["Al", 1.959, 0.0, 11.933], ["Al", 1.959, -1.959, 14.186], ["Hf", 0.0, 0.0, 14.133], ["Al", 1.959, 0.0, 16.35], ["Al", 0.0, -1.959, 16.35], ["Al", 0.0, 0.0, 18.514], ["Hf", 1.959, -1.959, 18.567], ["Al", 0.0, -1.959, 20.767], ["Al", 1.959, 0.0, 20.767], ["Al", 1.959, -1.959, 22.868], ["Hf", 0.0, 0.0, 22.992], ["Al", 1.959, 0.0, 25.06], ["Al", 0.0, -1.959, 25.06]]}, "run_times": ["r²SCAN relaxation of a bulk crystal, in VASP, 4 runs (1 to 4 atoms): 12 to 136 s each on 16 vCPUs (AMD EPYC).", "r²SCAN bands of a bulk crystal, in VASP (4 atoms): 878 s on 32 vCPUs (AMD EPYC).", "PBEsol relaxation of a bulk crystal, in VASP, 4 runs (1 to 4 atoms): 6 to 42 s each on 16 vCPUs (AMD EPYC, Intel Xeon).", "PBEsol bands of a bulk crystal, in VASP (4 atoms): 510 s on 32 vCPUs (AMD EPYC).", "RPBE relaxation of a bulk crystal, in VASP, 4 runs (1 to 4 atoms): 6 to 39 s each on 16 vCPUs (AMD EPYC, Intel Xeon).", "RPBE bands of a bulk crystal, in VASP (4 atoms): 536 s on 32 vCPUs (AMD EPYC).", "PBEsol bands with spin–orbit coupling of a bulk crystal, in VASP (4 atoms): 1,892 s on 32 vCPUs (AMD EPYC).", "PBEsol relaxation of a film, in VASP, 2 runs (18 atoms): 446 to 863 s each on 16 vCPUs (AMD EPYC, Intel Xeon).", "r²SCAN relaxation of a film, in VASP (18 atoms): 503 s on 16 vCPUs (AMD EPYC).", "r²SCAN single point of a film, in VASP, 2 runs (18 atoms): 552 to 716 s each on 16 vCPUs (AMD EPYC, Intel Xeon).", "r²SCAN bands of a film, in VASP (18 atoms): 6,625 s on 16 vCPUs (AMD EPYC).", "r²SCAN single point of a bulk crystal, in VASP, 2 runs (1 to 4 atoms): 20 to 161 s each on 16 vCPUs (AMD EPYC).", "PBEsol bands of a film, in VASP (18 atoms): 3,286 s on 16 vCPUs (AMD EPYC).", "PBEsol single point of a bulk crystal, in VASP, 2 runs (1 to 4 atoms): 5 to 59 s each on 16 vCPUs (AMD EPYC).", "RPBE bands of a film, in VASP (18 atoms): 2,751 s on 16 vCPUs (Intel Xeon).", "RPBE single point of a bulk crystal, in VASP, 2 runs (1 to 4 atoms): 37 to 63 s each on 16 vCPUs (AMD EPYC, Intel Xeon).", "PBEsol bands with spin–orbit coupling of a film, in VASP (18 atoms): 13,026 s on 16 vCPUs (Intel Xeon)."]}